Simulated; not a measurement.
{"material": "amorphous SiO₂/largely crystalline HfO₂ with an oxide layer of 50% Ce and 50% Nb", "family": "dipole layers between amorphous silica and largely crystalline hafnia", "design": {"dopant": "Nb", "codopant": "Ce", "share": 50}, "added_cations_1e14_per_cm2": {"Ce": 3.63, "Nb": 3.63}, "method": "Learned potentials made this structure. NEP89 quenched the two films, and PET-MAD relaxed them, and then, with every mass set to 25 u, melted the middle of the stack at 5000 K, held it at 3200 K for 4.5 ps, cooled it to 1400 K in 9 ps and then to 100 K, and relaxed it. r²SCAN at 500 eV (PAW, Γ point, dipole correction) then relaxed it for up to 12 steps, towards 0.12 eV/Å. Atoms tagged 0 stayed where the potentials put them, and those tagged 2 moved as one body. The undoped stacks' and crystalline oxides' values were calculated beforehand in the DFT code, with the same PAW files. A threshold shift is the vacuum step of a blank, which is the same stack with a layer of HfO₂, less this stack's.", "check_against_measurements": "This method missed its check: for six elements, differences between mean shifts were 0.32 V off, where 0.25 was allowed and predicting no change gives 0.44. That supports a large change's direction, and not its size. The other quantities are unchecked. No measured shift was compared for Ce. No measured shift was compared for Nb.", "limits": "There is no silicon channel, gate metal or fixed charge, and the layer was put at the interface by hand. The potentials have no explicit long-range electrostatics. PET-MAD's energies favour large dipoles more than r²SCAN's do, so it probably exaggerates differences between layers. The slab's free faces can set its gap. The melt's height is fixed by an assumed volume for each oxide, which the added thickness mostly repeats.", "note": "This is one small glass. Its step scatters from glass to glass by 0.6 to 1.2 V, depending on the layer, so only the mean of many is a prediction. A state's shares are as the DFT code divides it among the atoms, and another division would give other shares.", "zero_of_the_shifts": "The blank only adds HfO₂ to HfO₂, which should shift nothing, yet its vacuum step lies 0.26 ± 0.05 V from that of the stack with no layer, for an unknown cause. So the zero of these shifts is unsure by about that much, and those from the blank were mostly more negative than the measured ones.", "threshold_shift_of_all_cells_V": {"mean": -0.477, "standard_error": 0.052, "cells": 123, "mean_from_the_stack_with_no_layer": -0.204}, "r2SCAN": {"vacuum_step_hafnia_less_silica_eV": -1.042, "slab_gap_eV": 1.537, "highest_filled_state_shares": {"O": 0.92, "Si": 0.0, "Hf": 0.02, "Nb": 0.02, "Ce": 0.03}, "lowest_empty_state_shares": {"O": 0.04, "Si": 0.0, "Hf": 0.0, "Nb": 0.0, "Ce": 0.95}, "threshold_shift_V": -0.886, "largest_force_left_eV_per_angstrom": 0.514, "dopants": {"Ce": {"effective_coordination_number": 4.62, "oxygen_bond_angstrom": 2.203, "share_of_its_oxygens_on_Si": 0.26, "share_of_its_oxygens_on_Hf": 0.47}, "Nb": {"effective_coordination_number": 5.23, "oxygen_bond_angstrom": 1.945, "share_of_its_oxygens_on_Si": 0.05, "share_of_its_oxygens_on_Hf": 0.68}}, "Si_O_Si_bridges": 43, "oxygens_on_one_Si": 10, "O_O_bonds": 0}, "structure_from_the_learned_potentials": {"cell_angstrom": [10.5, 10.5, 30.0], "elements": "O O O O Si O O Si Si Si O O Si O O O O Si Si O O O O O Si Si O Si O O O O O Si Si Si O Si Si Si Si O O O O O O Si O O O O O O O O O O Si Si Si O O Si O O Si O O O Si O O O O O Hf O O Hf O O O O Hf O O O O O O O Hf O Hf O Hf O O Hf O O Hf Hf Hf Hf O Hf Hf O O Hf O O Hf O O O O O O Hf Hf O Hf O O O O O Hf Hf Hf O O Hf O Hf O O Hf O O O Nb O Nb O O Ce O O O O Ce O Nb O Ce O Ce Nb O O O O O O O O", "tags": "10110100000110001001000101100101011111111000110110010101111011101001000121111222212212211111221112221112111221121212212121112112121222221221122211111111111111111111111111", "positions_angstrom": [[2.201, 7.179, 10.339], [8.428, 9.501, 7.572], [1.34, 2.554, 9.68], [2.822, 9.028, 12.272], [6.46, 1.243, 6.096], [8.868, 7.591, 12.061], [7.334, 5.438, 5.813], [0.918, 10.482, 6.61], [5.293, 10.36, 8.34], [8.407, 6.592, 6.271], [3.147, 2.494, 6.179], [0.475, 10.079, 12.86], [7.387, 7.975, 11.442], [2.041, 4.934, 6.149], [6.105, 4.55, 8.062], [6.341, 0.931, 7.688], [5.324, 0.143, 9.919], [0.314, 2.493, 8.423], [7.405, 8.448, 8.268], [1.501, 9.933, 10.303], [0.814, 1.424, 7.332], [8.409, 8.034, 5.441], [5.873, 8.886, 7.879], [6.406, 6.7, 11.591], [0.693, 5.272, 7.017], [6.44, 10.497, 13.179], [5.67, 1.142, 12.266], [3.574, 0.929, 6.224], [9.287, 2.164, 8.816], [4.707, 5.384, 10.093], [3.861, 0.274, 7.7], [2.311, 4.204, 15.483], [2.281, 0.068, 5.712], [0.303, 9.493, 9.328], [1.751, 10.203, 11.881], [2.465, 7.474, 11.911], [5.241, 4.471, 12.474], [0.783, 6.721, 9.696], [9.089, 1.399, 10.234], [10.086, 6.46, 12.181], [1.177, 2.458, 11.313], [7.872, 6.982, 7.763], [10.147, 10.115, 5.661], [5.003, 0.852, 5.426], [1.91, 1.524, 16.236], [10.302, 7.996, 9.576], [0.218, 3.897, 7.682], [5.926, 1.46, 10.688], [10.494, 2.015, 17.983], [9.927, 5.966, 6.246], [1.153, 6.205, 8.244], [5.24, 2.782, 9.995], [7.592, 0.254, 5.435], [5.582, 10.24, 14.537], [3.555, 4.084, 8.19], [7.54, 1.511, 10.594], [3.742, 6.536, 12.295], [1.035, 7.142, 12.632], [0.329, 1.786, 16.398], [6.264, 4.364, 6.431], [5.079, 5.812, 11.605], [9.563, 10.4, 9.847], [10.42, 5.784, 10.712], [4.898, 4.13, 9.103], [10.076, 2.009, 11.403], [6.743, 2.852, 5.981], [3.355, 4.049, 6.564], [1.714, 3.726, 12.133], [0.94, 9.397, 7.814], [4.732, 4.597, 5.875], [8.635, 9.6, 5.963], [7.479, 8.419, 9.885], [4.365, 9.579, 22.759], [8.259, 0.835, 20.963], [0.479, 0.902, 20.556], [2.913, 4.252, 20.925], [3.499, 2.6, 16.527], [7.134, 0.833, 24.518], [1.836, 9.578, 22.553], [0.594, 2.58, 24.141], [7.133, 7.835, 24.53], [0.217, 9.614, 18.732], [7.133, 4.328, 24.525], [4.69, 4.334, 24.567], [4.246, 4.403, 19.338], [4.69, 7.828, 24.57], [4.369, 2.582, 22.754], [8.248, 7.848, 20.954], [5.768, 0.762, 20.62], [0.463, 7.897, 20.558], [2.903, 2.534, 18.783], [7.435, 0.251, 16.676], [5.839, 2.58, 24.147], [9.612, 9.579, 22.762], [4.113, 7.862, 19.181], [4.159, 4.446, 17.257], [6.847, 2.67, 20.482], [4.692, 0.832, 24.57], [7.085, 6.088, 22.57], [5.837, 9.579, 24.151], [3.429, 7.678, 17.139], [5.45, 9.538, 18.693], [9.428, 0.769, 19.259], [0.588, 6.08, 24.143], [1.752, 2.501, 20.444], [4.342, 0.806, 19.179], [8.278, 9.632, 19.053], [3.251, 7.83, 23.038], [5.833, 6.081, 24.151], [5.359, 2.657, 19.053], [4.428, 5.9, 15.006], [8.498, 7.832, 23.052], [2.666, 6.017, 19.057], [7.083, 9.581, 22.566], [6.981, 6.109, 20.304], [4.368, 6.082, 22.751], [9.946, 4.334, 24.572], [4.344, 2.61, 14.76], [1.887, 7.833, 24.517], [8.226, 4.298, 20.936], [9.614, 6.083, 22.758], [1.282, 5.969, 20.482], [6.814, 9.504, 20.454], [3.041, 0.828, 20.88], [3.254, 4.331, 23.035], [5.308, 6.158, 18.824], [5.715, 4.483, 20.729], [1.84, 2.582, 22.553], [10.427, 7.349, 17.664], [1.887, 4.327, 24.51], [9.619, 10.028, 14.244], [3.256, 0.83, 23.036], [8.502, 4.332, 23.05], [9.947, 0.831, 24.57], [9.616, 2.584, 22.758], [0.592, 9.578, 24.143], [2.976, 7.932, 20.878], [8.504, 0.831, 23.047], [1.887, 0.828, 24.507], [2.907, 9.654, 18.899], [1.613, 9.597, 20.416], [1.838, 6.086, 22.557], [9.945, 7.828, 24.574], [7.089, 2.586, 22.564], [9.334, 4.186, 18.931], [10.032, 8.354, 15.125], [9.434, 7.941, 19.169], [4.534, 0.891, 17.082], [10.274, 4.664, 17.462], [1.066, 8.661, 16.611], [10.22, 2.879, 15.391], [10.305, 0.29, 15.94], [8.19, 5.556, 15.708], [7.954, 0.36, 13.621], [10.308, 5.037, 15.29], [9.793, 6.006, 19.722], [5.893, 10.016, 16.437], [8.29, 2.463, 19.046], [6.677, 6.146, 16.795], [9.728, 5.356, 13.269], [3.476, 3.936, 13.494], [3.191, 5.949, 16.289], [1.546, 6.661, 15.616], [2.177, 1.271, 11.922], [6.659, 9.148, 12.281], [7.592, 4.848, 18.55], [5.688, 7.818, 20.609], [6.225, 8.152, 16.352], [0.441, 3.988, 20.199], [7.757, 7.238, 18.586]]}, "structure_after_r2SCAN": {"cell_angstrom": [10.5, 10.5, 30.0], "elements": "O O O O Si O O Si Si Si O O Si O O O O Si Si O O O O O Si Si O Si O O O O O Si Si Si O Si Si Si Si O O O O O O Si O O O O O O O O O O Si Si Si O O Si O O Si O O O Si O O O O O Hf O O Hf O O O O Hf O O O O O O O Hf O Hf O Hf O O Hf O O Hf Hf Hf Hf O Hf Hf O O Hf O O Hf O O O O O O Hf Hf O Hf O O O O O Hf Hf Hf O O Hf O Hf O O Hf O O O Nb O Nb O O Ce O O O O Ce O Nb O Ce O Ce Nb O O O O O O O O", "tags": "10110100000110001001000101100101011111111000110110010101111011101001000121111222212212211111221112221112111221121212212121112112121222221221122211111111111111111111111111", "positions_angstrom": [[2.176, 7.156, 10.366], [8.428, 9.501, 7.572], [1.329, 2.523, 9.686], [2.764, 9.006, 12.298], [6.46, 1.243, 6.096], [8.831, 7.64, 12.087], [7.334, 5.438, 5.813], [0.918, 10.482, 6.61], [5.293, 10.36, 8.34], [8.407, 6.592, 6.271], [3.147, 2.494, 6.179], [0.37, 9.937, 12.688], [7.29, 7.872, 11.416], [2.041, 4.934, 6.149], [6.105, 4.55, 8.062], [6.341, 0.931, 7.688], [5.312, 0.123, 9.915], [0.314, 2.493, 8.423], [7.405, 8.448, 8.268], [1.546, 9.936, 10.252], [0.814, 1.424, 7.332], [8.409, 8.034, 5.441], [5.873, 8.886, 7.879], [6.419, 6.538, 11.618], [0.693, 5.272, 7.017], [6.347, 10.394, 13.124], [5.62, 1.078, 12.247], [3.574, 0.929, 6.224], [9.287, 2.164, 8.816], [4.674, 5.32, 10.161], [3.861, 0.274, 7.7], [1.785, 3.638, 15.403], [2.281, 0.068, 5.712], [0.313, 9.502, 9.322], [1.711, 10.173, 11.843], [2.444, 7.443, 11.935], [5.093, 4.422, 12.625], [0.764, 6.726, 9.695], [9.066, 1.397, 10.225], [10.054, 6.389, 12.2], [1.121, 2.442, 11.312], [7.872, 6.982, 7.763], [10.147, 10.115, 5.661], [5.003, 0.852, 5.426], [1.328, 0.889, 15.975], [10.299, 8.011, 9.582], [0.218, 3.897, 7.682], [5.903, 1.442, 10.681], [9.799, 1.133, 17.629], [9.927, 5.966, 6.246], [1.153, 6.205, 8.244], [5.243, 2.766, 9.978], [7.592, 0.254, 5.435], [5.531, 10.102, 14.494], [3.555, 4.084, 8.19], [7.517, 1.478, 10.585], [3.741, 6.556, 12.338], [1.018, 7.042, 12.664], [-0.276, 1.049, 16.074], [6.264, 4.364, 6.431], [5.024, 5.715, 11.69], [9.57, 10.401, 9.849], [10.371, 5.802, 10.698], [4.898, 4.13, 9.103], [10.023, 2.026, 11.4], [6.743, 2.852, 5.981], [3.355, 4.049, 6.564], [1.655, 3.731, 12.089], [0.94, 9.397, 7.814], [4.732, 4.597, 5.875], [8.635, 9.6, 5.963], [7.453, 8.355, 9.889], [3.608, 8.924, 22.63], [7.512, 0.19, 20.785], [-0.278, 0.246, 20.276], [2.134, 3.65, 20.792], [2.913, 1.946, 16.321], [6.376, 0.178, 24.39], [1.078, 8.923, 22.424], [-0.164, 1.925, 24.012], [6.376, 7.181, 24.402], [-0.48, 8.865, 18.548], [6.376, 3.674, 24.396], [3.933, 3.679, 24.439], [3.52, 3.687, 19.24], [3.933, 7.173, 24.441], [3.612, 1.927, 22.625], [7.512, 7.16, 20.834], [5.007, 0.137, 20.585], [-0.264, 7.242, 20.394], [2.211, 1.853, 18.7], [7.013, -0.063, 17.017], [5.081, 1.925, 24.019], [8.855, 8.924, 22.633], [3.481, 7.379, 19.064], [3.529, 3.671, 17.206], [6.156, 2.004, 20.376], [3.934, 0.177, 24.441], [6.327, 5.434, 22.441], [5.08, 8.924, 24.022], [2.525, 7.108, 17.172], [4.794, 8.964, 18.649], [8.662, 0.11, 18.936], [-0.169, 5.425, 24.015], [0.982, 1.847, 20.32], [3.628, 0.207, 19.114], [7.581, 8.927, 18.982], [2.493, 7.175, 22.91], [5.076, 5.426, 24.022], [4.701, 1.998, 18.956], [3.794, 5.453, 15.373], [7.74, 7.177, 22.923], [1.746, 5.054, 18.665], [6.326, 8.926, 22.437], [6.141, 5.496, 20.224], [3.61, 5.427, 22.622], [9.188, 3.679, 24.443], [3.883, 2.184, 14.654], [1.13, 7.178, 24.388], [7.479, 3.704, 20.803], [8.856, 5.429, 22.629], [0.585, 5.287, 20.298], [6.112, 8.894, 20.368], [2.278, 0.2, 20.792], [2.496, 3.676, 22.907], [4.418, 5.557, 18.706], [4.961, 3.824, 20.631], [1.083, 1.928, 22.424], [9.159, 6.836, 17.282], [1.13, 3.672, 24.381], [9.342, 9.389, 13.72], [2.498, 0.175, 22.907], [7.744, 3.677, 22.922], [9.189, 0.177, 24.442], [8.859, 1.929, 22.629], [-0.165, 8.923, 24.014], [2.202, 7.146, 20.637], [7.746, 0.176, 22.919], [1.129, 0.173, 24.378], [2.231, 9.1, 18.845], [0.859, 8.963, 20.27], [1.08, 5.432, 22.428], [9.187, 7.173, 24.446], [6.332, 1.931, 22.435], [8.514, 3.617, 18.821], [9.723, 7.704, 14.687], [8.701, 7.298, 19.037], [3.978, 0.28, 16.967], [9.451, 3.859, 17.293], [0.284, 7.964, 16.451], [9.654, 2.208, 15.111], [9.786, -0.456, 15.552], [7.48, 4.996, 15.515], [7.895, 0.186, 13.461], [9.555, 4.352, 15.149], [9.138, 5.389, 19.493], [5.548, 9.692, 16.372], [7.636, 1.865, 18.94], [6.033, 5.712, 16.676], [9.557, 5.264, 13.174], [3.258, 3.86, 13.638], [2.386, 5.238, 16.592], [0.722, 5.842, 15.85], [2.084, 1.245, 11.957], [6.502, 9.004, 12.246], [6.782, 4.252, 18.414], [4.935, 7.22, 20.565], [5.73, 7.849, 16.233], [-0.336, 3.312, 20.05], [6.858, 6.62, 18.549]]}, "run_times": ["melt and quench of 2 cells with the learned potential PET-MAD, 64 runs (170 atoms): 2,594 to 6,460 s each on 4 vCPUs (AMD EPYC, Intel Xeon).", "r²SCAN relaxation, 128 runs (170 atoms): 470 to 13,228 s each on 16 vCPUs (AMD EPYC, Intel Xeon).", "HSE06 single point, 4 runs (170 atoms): 803 to 1,091 s each on 16 vCPUs (AMD EPYC)."]}